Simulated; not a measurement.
{"material": "amorphous SiO₂/largely crystalline HfO₂ with an oxide layer of 50% Al and 50% Dy, at 3.6×10¹⁴ cations/cm²", "family": "thinner and thicker dipole layers between amorphous silica and largely crystalline hafnia", "design": {"dopant": "Al", "codopant": "Dy", "share": 50, "cations": 4}, "added_cations_1e14_per_cm2": {"Al": 1.81, "Dy": 1.81}, "method": "Learned potentials made this structure. NEP89 quenched the two films, and PET-MAD relaxed them, and then, with every mass set to 25 u, melted the middle of the stack at 5000 K, held it at 3200 K for 4.5 ps, cooled it to 1400 K in 9 ps and then to 100 K, and relaxed it. r²SCAN in our DFT code at 500 eV (PAW, Γ point, dipole correction) then relaxed it for up to 12 steps, towards 0.12 eV/Å. Atoms tagged 0 stayed where the potentials put them, and those tagged 2 moved as one body. The undoped stacks' and crystalline oxides' values were calculated beforehand in our DFT code, with the same PAW files. A threshold shift is the vacuum step of a blank, which is the same stack with a layer of HfO₂, less this stack's. The learned potential is poor for open 4f shells, so it melted Y in place of Dy, and only the DFT relaxation tells the two apart. There Dy is trivalent, with its 4f electrons held in the core, so their levels are left out of the gap. The blank's layer has as many cations as this one. What HSE06 adds to the blank is taken from a blank with eight. No cell was tested for whether bonds still join the silica to the hafnia.", "check_against_measurements": "At this dose the method failed its check. With La, Al and Y, mean shifts from the blank were 0.165 V off, where predicting no shift gives 0.166, though the three came out in the measured order. From the stack with no layer, which wasn't the check's zero, they were 0.05 V off. The measured values were interpolated or scaled from other doses, and the other elements and quantities are unchecked at this one. Measured with Al alone, in other stacks: +40 mV for each 10¹⁴/cm² (Suarez-Segovia et al., IEEE Electron Device Letters), and +0.12 V for 0.56 nm of its oxide (Zheng et al., IEEE Transactions on Electron Devices, 2022). Measured with Dy alone, in other stacks: about −0.25 V from a 1 nm cap, of which an unknown share reached the interface (Van Elshocht et al., Journal of Vacuum Science and Technology B 27, 209, 2009).", "limits": "There is no silicon channel, gate metal or fixed charge, and the layer was put at the interface by hand. The potentials have no explicit long-range electrostatics. PET-MAD's energies favour large dipoles more than r²SCAN's do, so it probably exaggerates differences between layers. The slab's free faces can set its gap. The melt's height is fixed by an assumed volume for each oxide, which the added thickness mostly repeats.", "note": "This is one small glass. Its step scatters from glass to glass by 0.6 to 1.2 V, depending on the layer, so only the mean of many is a prediction. A state's shares are as our DFT code divides it among the atoms, and another division would give other shares.", "caution": "Some of these results are doubtful; see the notes after them.", "zero_of_the_shifts": "The blank only adds HfO₂ to HfO₂, which should shift nothing, yet its vacuum step lies 0.21 ± 0.05 V from that of the stack with no layer, for an unknown cause. So the zero of these shifts is unsure by about that much, and those from the blank were mostly more negative than the measured ones. This layer's mean shift is negative from the blank and positive from the stack with no layer, so the calculation doesn't show which way it moves a threshold.", "threshold_shift_of_all_cells_V": {"mean": -0.112, "standard_error": 0.088, "cells": 124, "mean_from_the_stack_with_no_layer": 0.103}, "r2SCAN": {"vacuum_step_hafnia_less_silica_eV": -1.331, "slab_gap_eV": 4.008, "highest_filled_state_shares": {"O": 0.94, "Si": 0.0, "Hf": 0.03, "Dy": 0.01, "Al": 0.01}, "lowest_empty_state_shares": {"O": 0.41, "Si": 0.0, "Hf": 0.56, "Dy": 0.02, "Al": 0.0}, "threshold_shift_V": 0.159, "largest_force_left_eV_per_angstrom": 0.114, "dopants": {"Al": {"effective_coordination_number": 4.37, "oxygen_bond_angstrom": 1.804, "share_of_its_oxygens_on_Si": 0.0, "share_of_its_oxygens_on_Hf": 1.0}, "Dy": {"effective_coordination_number": 4.27, "oxygen_bond_angstrom": 2.21, "share_of_its_oxygens_on_Si": 0.1, "share_of_its_oxygens_on_Hf": 1.0}}, "Si_O_Si_bridges": 44, "oxygens_on_one_Si": 8, "O_O_bonds": 0}, "structure_from_the_learned_potentials": {"cell_angstrom": [10.5, 10.5, 28.0], "elements": "O Si O Si O O O Si O O Si Si O O Si Si O Si O Si O O O O O O Si O O Si Si O Si O O O O O O O O O Si O Si Si Si Si O O O O O O O O Si Si O O O O Si Si O O Si O O O O Si O O Hf O Hf O O O O O O O Hf Hf O Hf O O O O O O O O O O O Hf O Hf O O O Hf Hf O Hf O Hf O O O O Hf O O O O O Hf Hf Hf O Hf O Hf O O O O O Hf Hf O Hf Hf Hf O Hf O Hf O O Dy Al Al Dy O O O O O", "tags": "1001101011100111000101100011100111001000000110010111100010001011001111101211211111111112221221112222222121112221222121212221111122212112222111221111111111", "positions_angstrom": [[5.157, 0.296, 11.897], [8.084, 5.656, 6.725], [2.458, 1.23, 7.921], [0.014, 2.839, 10.91], [4.115, 6.148, 10.035], [4.621, 7.228, 5.63], [2.752, 3.213, 9.85], [8.967, 0.831, 7.309], [3.738, 6.974, 12.474], [6.315, 8.042, 10.669], [2.736, 3.213, 11.452], [7.81, 8.662, 6.927], [7.625, 8.585, 8.56], [1.517, 7.794, 13.56], [4.394, 5.786, 11.581], [6.709, 9.267, 9.698], [8.011, 5.58, 8.354], [2.859, 3.557, 5.892], [8.404, 7.239, 6.398], [2.424, 7.91, 12.233], [5.014, 1.647, 7.368], [10.34, 10.04, 11.225], [6.521, 0.769, 14.677], [6.356, 9.006, 6.295], [0.539, 3.223, 8.09], [4.599, 8.04, 8.093], [6.411, 1.082, 11.232], [9.745, 2.001, 12.087], [8.391, 6.291, 10.83], [5.016, 5.669, 6.044], [3.93, 6.607, 8.52], [7.409, 10.416, 10.654], [1.24, 7.391, 9.376], [3.727, 4.357, 11.985], [9.648, 1.973, 6.361], [4.716, 5.544, 7.622], [9.637, 4.049, 10.189], [10.43, 6.488, 9.077], [6.643, 5.344, 5.96], [5.637, 10.237, 8.883], [2.336, 6.854, 8.278], [2.965, 3.714, 7.504], [6.07, 1.26, 8.515], [7.117, 2.037, 12.306], [7.076, 6.906, 11.585], [10.417, 3.417, 6.571], [4.815, 8.59, 6.564], [10.142, 0.431, 12.586], [9.85, 0.458, 8.604], [0.82, 1.59, 10.094], [3.686, 0.268, 14.126], [1.168, 3.603, 11.829], [1.669, 7.27, 10.937], [3.967, 4.629, 5.297], [7.546, 1.38, 7.868], [0.984, 8.976, 9.169], [3.645, 0.29, 12.487], [3.644, 0.997, 6.779], [3.87, 9.921, 6.349], [9.304, 4.615, 6.34], [8.762, 5.425, 14.685], [1.226, 3.705, 5.588], [9.139, 5.571, 9.59], [7.009, 2.161, 13.91], [8.76, 9.914, 6.522], [3.258, 1.998, 5.532], [0.336, 10.428, 9.735], [7.471, 7.48, 13.019], [5.997, 2.027, 9.951], [2.88, 9.466, 11.932], [8.967, 10.336, 13.48], [2.073, 2.758, 8.456], [2.631, 2.315, 15.406], [3.179, 9.106, 20.881], [7.468, 6.862, 14.897], [8.519, 8.058, 18.962], [1.427, 7.992, 21.167], [1.621, 7.776, 18.968], [10.401, 0.44, 15.988], [3.087, 1.756, 12.045], [3.008, 3.926, 17.523], [5.672, 6.147, 15.049], [4.951, 5.427, 18.073], [3.243, 6.824, 16.799], [3.049, 5.98, 18.663], [3.734, 9.044, 17.657], [4.468, 7.784, 19.035], [10.178, 0.079, 22.269], [8.426, 4.176, 22.695], [4.925, 4.176, 22.703], [2.303, 9.036, 16.001], [8.429, 1.37, 22.644], [1.43, 9.43, 22.693], [5.57, 10.126, 18.482], [0.062, 7.246, 16.514], [1.075, 5.266, 18.601], [10.177, 9.106, 20.88], [8.426, 9.428, 22.695], [4.927, 6.619, 22.646], [3.179, 5.326, 22.271], [10.174, 1.329, 20.685], [3.179, 0.075, 22.272], [1.424, 6.62, 22.638], [8.245, 2.845, 18.942], [1.423, 1.372, 22.642], [10.211, 3.652, 18.422], [10.273, 6.965, 18.445], [5.414, 1.959, 16.964], [6.678, 0.077, 22.272], [3.18, 3.856, 20.881], [8.426, 2.741, 21.169], [5.045, 2.703, 19.183], [6.673, 3.857, 20.882], [3.179, 1.329, 20.689], [4.928, 9.427, 22.699], [4.677, 1.753, 15.209], [6.672, 6.58, 20.69], [1.568, 5.085, 15.028], [6.675, 9.108, 20.879], [1.362, 2.567, 19.084], [10.177, 6.578, 20.685], [8.426, 7.992, 21.169], [6.676, 5.325, 22.273], [3.246, 2.165, 18.46], [6.957, 6.756, 17.2], [8.534, 0.167, 15.396], [5.988, 5.706, 11.782], [1.73, 0.355, 15.344], [1.43, 4.178, 22.695], [3.178, 6.579, 20.688], [4.931, 1.37, 22.648], [3.04, 0.52, 17.374], [8.429, 6.617, 22.639], [1.659, 7.125, 15.426], [7.054, 8.8, 17.648], [10.178, 3.854, 20.88], [4.927, 7.989, 21.17], [1.429, 2.74, 21.168], [10.178, 5.326, 22.268], [7.857, 0.256, 17.409], [6.582, 1.376, 18.494], [5.233, 8.484, 16.534], [4.926, 2.739, 21.172], [6.676, 1.331, 20.688], [9.067, 5.3, 18.337], [6.937, 5.198, 18.821], [5.16, 6.587, 16.646], [1.961, 3.799, 16.138], [10.039, 3.913, 14.409], [7.948, 8.748, 15.78], [0.996, 0.518, 13.475], [0.231, 3.381, 16.518], [5.7, 3.083, 14.223], [8.43, 2.386, 14.661]]}, "structure_after_r2SCAN": {"cell_angstrom": [10.5, 10.5, 28.0], "elements": "O Si O Si O O O Si O O Si Si O O Si Si O Si O Si O O O O O O Si O O Si Si O Si O O O O O O O O O Si O Si Si Si Si O O O O O O O O Si Si O O O O Si Si O O Si O O O O Si O O Hf O Hf O O O O O O O Hf Hf O Hf O O O O O O O O O O O Hf O Hf O O O Hf Hf O Hf O Hf O O O O Hf O O O O O Hf Hf Hf O Hf O Hf O O O O O Hf Hf O Hf Hf Hf O Hf O Hf O O Dy Al Al Dy O O O O O", "tags": "1001101011100111000101100011100111001000000110010111100010001011001111101211211111111112221221112222222121112221222121212221111122212112222111221111111111", "positions_angstrom": [[5.142, 0.34, 11.895], [8.084, 5.656, 6.725], [2.458, 1.23, 7.921], [0.002, 2.844, 10.875], [4.124, 6.156, 10.032], [4.621, 7.228, 5.63], [2.752, 3.231, 9.844], [8.967, 0.831, 7.309], [3.76, 7.072, 12.447], [6.303, 8.052, 10.648], [2.718, 3.271, 11.446], [7.81, 8.662, 6.927], [7.625, 8.585, 8.56], [1.464, 7.868, 13.458], [4.389, 5.842, 11.589], [6.712, 9.279, 9.697], [8.011, 5.58, 8.354], [2.859, 3.557, 5.892], [8.404, 7.239, 6.398], [2.426, 7.97, 12.178], [5.014, 1.647, 7.368], [10.314, 10.054, 11.214], [6.412, 0.907, 14.618], [6.356, 9.006, 6.295], [0.539, 3.223, 8.09], [4.599, 8.04, 8.093], [6.399, 1.111, 11.222], [9.704, 2.026, 12.035], [8.388, 6.302, 10.829], [5.016, 5.669, 6.044], [3.93, 6.607, 8.52], [7.398, 10.438, 10.655], [1.238, 7.392, 9.362], [3.673, 4.436, 11.998], [9.648, 1.973, 6.361], [4.716, 5.544, 7.622], [9.623, 4.058, 10.165], [10.43, 6.488, 9.077], [6.643, 5.344, 5.96], [5.637, 10.237, 8.883], [2.336, 6.854, 8.278], [2.965, 3.714, 7.504], [6.07, 1.26, 8.515], [7.091, 2.108, 12.266], [7.068, 6.928, 11.571], [10.417, 3.417, 6.571], [4.815, 8.59, 6.564], [10.079, 0.464, 12.559], [9.85, 0.458, 8.604], [0.832, 1.592, 10.084], [3.616, 0.32, 14.101], [1.141, 3.626, 11.796], [1.695, 7.271, 10.906], [3.967, 4.629, 5.297], [7.546, 1.38, 7.868], [0.984, 8.976, 9.169], [3.622, 0.335, 12.464], [3.644, 0.997, 6.779], [3.87, 9.921, 6.349], [9.304, 4.615, 6.34], [8.604, 5.447, 14.63], [1.226, 3.705, 5.588], [9.133, 5.583, 9.587], [6.955, 2.278, 13.862], [8.76, 9.914, 6.522], [3.258, 1.998, 5.532], [0.335, 10.427, 9.734], [7.46, 7.542, 12.986], [5.984, 2.043, 9.933], [2.853, 9.534, 11.868], [8.88, 10.39, 13.433], [2.073, 2.758, 8.456], [2.493, 2.409, 15.337], [2.975, 9.206, 20.728], [7.334, 6.907, 14.854], [8.32, 8.152, 18.824], [1.223, 8.092, 21.014], [1.45, 7.884, 18.8], [10.254, 0.466, 15.955], [3.099, 1.835, 12.074], [2.809, 4.055, 17.42], [5.523, 6.221, 14.934], [4.775, 5.516, 17.946], [3.055, 6.866, 16.664], [2.86, 6.038, 18.528], [3.505, 9.124, 17.592], [4.303, 7.855, 18.916], [9.974, 0.179, 22.116], [8.222, 4.276, 22.542], [4.721, 4.276, 22.55], [2.149, 9.096, 15.901], [8.225, 1.47, 22.491], [1.225, 9.53, 22.54], [5.326, 10.234, 18.385], [-0.139, 7.349, 16.358], [0.866, 5.376, 18.466], [9.972, 9.206, 20.727], [8.222, 9.528, 22.542], [4.723, 6.719, 22.493], [2.974, 5.426, 22.118], [9.97, 1.429, 20.532], [2.975, 0.175, 22.119], [1.22, 6.72, 22.485], [8.026, 2.963, 18.786], [1.219, 1.472, 22.489], [10.018, 3.759, 18.269], [10.076, 7.069, 18.29], [5.072, 1.978, 16.852], [6.473, 0.177, 22.119], [2.976, 3.956, 20.728], [8.221, 2.841, 21.016], [4.846, 2.824, 19.037], [6.469, 3.957, 20.729], [2.975, 1.429, 20.536], [4.724, 9.527, 22.546], [4.54, 1.916, 15.023], [6.468, 6.68, 20.537], [1.406, 5.174, 14.9], [6.471, 9.208, 20.726], [1.168, 2.688, 18.936], [9.973, 6.678, 20.532], [8.222, 8.092, 21.016], [6.472, 5.425, 22.12], [3.053, 2.261, 18.307], [6.767, 6.846, 17.084], [8.393, 0.217, 15.334], [5.983, 5.728, 11.784], [1.587, 0.43, 15.348], [1.226, 4.278, 22.542], [2.974, 6.68, 20.535], [4.726, 1.47, 22.495], [2.724, 0.561, 17.347], [8.224, 6.717, 22.486], [1.493, 7.21, 15.32], [6.818, 8.885, 17.547], [9.974, 3.954, 20.727], [4.723, 8.089, 21.017], [1.225, 2.84, 21.015], [9.974, 5.426, 22.115], [7.63, 0.342, 17.313], [6.349, 1.464, 18.364], [5.014, 8.556, 16.453], [4.722, 2.839, 21.019], [6.472, 1.431, 20.535], [8.876, 5.409, 18.149], [6.756, 5.265, 18.692], [4.969, 6.671, 16.52], [1.797, 3.9, 16.018], [9.932, 3.998, 14.256], [7.762, 8.825, 15.703], [0.92, 0.574, 13.455], [0.075, 3.472, 16.374], [5.681, 3.246, 14.15], [8.376, 2.457, 14.615]]}, "notes_on_the_results": {"known_limit": "Where our DFT code holds a lanthanide's 4f shell in the core, it uses pslibrary's PAW files with an added f projector. That projector was set by agreement with VASP, so a repeat in VASP isn't wholly independent. "}, "run_times": ["melt and quench of 2 cells with the learned potential PET-MAD, 64 runs (154 atoms): 1,965 to 4,939 s each on 4 vCPUs (AMD EPYC, Intel Xeon).", "r²SCAN relaxation in our DFT code, 126 runs (154 atoms): 100 to 594 s each on 16 vCPUs (AMD EPYC, Intel Xeon).", "HSE06 single point in our DFT code, 4 runs (154 atoms): 413 to 609 s each on 16 vCPUs (AMD EPYC)."]}